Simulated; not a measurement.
{"formula": "CeRhTe", "space_group": "F-43m", "property": "relaxed structure and formation energy", "method": {"name": "r²SCAN", "program": "our DFT code", "known_error": "On compounds other than oxides and halides in our tests, it missed measured formation enthalpies by 0.06 eV per atom and volumes by 1.6% on average. Its competing phases and elements may have used any of our builds. Put on one zero, their energies agreed within 0.13 meV per atom in nine of ten, but about one magnetic run in fifty ended in another state."}, "notes": ["A learned potential took the relaxation's first steps, and DFT finished it. No distortion of lower symmetry was looked for, except any that an order of spins or orbitals brings, so the crystal may be unstable against one.", "The values with spin–orbit coupling rest on a further run, with no atom moved and the spins started along c. All the others leave it out. In our tests on six compounds, our DFT code and VASP differed by 0.01 eV per atom on average in the coupling's effect on the formation energy.", "The hull is built from a list of measured and predicted phases of these elements, in the same method. Most of those were relaxed by a learned potential and then loosely by DFT, which in a few left the potential's cell as it was.", "In our tests the cohesive energies of 22 transition metals missed by 0.4 eV per atom on average, and a compound carries its elements' errors in proportion.", "The formation energy is relative to fcc Ce, fcc Rh and trigonal Te.", "Our list of phases has no other structure of this formula, so none was compared.", "r²SCAN leaves the 4f electron of trivalent Ce at the Fermi level, which can make an insulator a metal. A partly filled 4f shell has several states in r²SCAN, and a calculation can end in one that is up to 0.1 eV per atom above the lowest.", "Beside the open 4f shell of trivalent Ce, Eu or Yb, the gap in r²SCAN usually opens at the 4f levels, and was 4 to 8 times too narrow in our tests on five oxides.", "r²SCAN can choose the wrong magnetic order, or give one to a crystal that really has none.", "The moment on Ce is the spin alone, without the orbital moment, which opposes the spin and is usually larger."], "values": {"formation_energy_eV_per_atom": -1.225, "energy_above_hull_meV_per_atom": 49, "cohesive_energy_eV_per_atom": 5.12, "band_gap_eV": 0.35, "gap_is_direct": false, "least_direct_gap_eV": 0.45, "density_g_per_cm3": 8.3, "volume_Å3_per_atom": 24.71, "magnetic_order": "ferromagnetic", "kind_of_order_is_decided_in_this_method": true, "net_moment_μB_per_formula_unit": 1.0, "formation_energy_with_spin_orbit_eV_per_atom": -1.215, "band_gap_with_spin_orbit_eV": 0.31, "dimensions_of_bonding": 3, "is_polar": false, "nearest_neighbours_Å": {"Ce–Rh": 2.89, "Rh–Te": 2.89}, "neighbours": {"Ce": "4 Rh at 2.89 Å and 6 Te at 3.33 Å", "Rh": "4 Ce at 2.89 Å and 4 Te at 2.89 Å [RhTe₄ tetrahedron]", "Te": "4 Rh at 2.89 Å and 6 Ce at 3.33 Å"}, "lowest_mixture_of_other_formulas": [{"formula": "Ce2Te3", "space_group": "Pnma", "share_of_atoms": 0.556, "formation_energy_eV_per_atom": -1.769, "structure_is_from": "the Materials Project"}, {"formula": "CeRh3", "space_group": "Pm-3m", "share_of_atoms": 0.444, "formation_energy_eV_per_atom": -0.656, "structure_is_from": "the Materials Project"}], "energy_above_that_mixture_meV_per_atom": 49}, "structure": {"cell": {"a": 6.669}, "sites": [["Ce", "4a", 0, 0, 0], ["Rh", "4c", 0.25, 0.25, 0.25], ["Te", "4b", 0.5, 0.5, 0.5]], "relaxed_in": "r²SCAN", "before_relaxation": {"source": "a calculated one from the Alexandria database", "space_group": "F-43m", "cell": {"a": 6.655}, "sites": [["Ce", "4a", 0, 0, 0], ["Rh", "4c", 0.25, 0.25, 0.25], ["Te", "4b", 0.5, 0.5, 0.5]]}}, "notes_on_the_results": {"notes": ["Through its 6 Te, Ce shares faces with 4 Rh, edges with 12 Ce, and corners with 6 Ce (Ce–Te–Ce 180°) and 12 Rh. Through its 4 Te, Rh shares faces with 4 Ce, and corners with 12 Ce and 12 Rh (Rh–Te–Rh 109°).", "The band gap runs from the top of the valence bands at X in the majority spin to the bottom of the conduction bands at a point near k = (0.44, 0, 0) in the other. The least direct gap within one spin lies at W. Here k is in the reciprocal axes of the conventional cell.", "Spin–orbit coupling changes the gap by at most a third, and on average narrows the direct gaps by under a third of the least one, so the bands are taken not to be inverted by it."]}, "run_times": {"relaxation_and_ground_state": ["The learned potential PET-MAD, first guess at the structure, which DFT may not use (3 atoms): 14 s on 4 vCPUs (Intel Xeon).", "Our DFT code, r²SCAN single point, 11 runs: from 3 s (3 atoms, 6×6×6 k-mesh, light settings) to 40 s (12 atoms, 128 k-points, spin-polarised) on 4 vCPUs (Intel Xeon), summing to 2.7 min.", "Our DFT code, r²SCAN relaxation (3 atoms, 6×6×6 k-mesh, spin-polarised, 4 steps): 8 s on 4 vCPUs (Intel Xeon).", "Our DFT code, r²SCAN single point with band energies, 4 runs (3 atoms, spin-polarised): from 6 s (6×6×6 k-mesh, bands at 15 k-points) to 16 s (8×8×8 k-mesh, bands at 73 k-points) on 4 vCPUs (Intel Xeon), summing to 40 s.", "Our DFT code, r²SCAN+SOC single point with band energies, 2 runs (3 atoms, 6×6×6 k-mesh): 12 s (bands at 15 k-points) and 18 s (with a search for the band edges over many further k-points) on 4 vCPUs (Intel Xeon).", "Together these used 17 vCPU-minutes."]}}